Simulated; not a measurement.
{"formula": "Ba3Fe2TeO9", "space_group": "P6_3mc", "property": "refractive index and optical absorption", "method": {"name": "r²SCAN+U by independent particles, moved to HSE06's gap, without excitons, local fields, phonons or spin–orbit coupling", "program": "dft", "known_error": "We have no test on magnets, and in our tests on 54 other crystals with direct gaps over 1.2 eV, it missed the refractive index measured below the gap by 3% on average."}, "notes": ["In a magnet one shift for all transitions is crude, and those within an ion's own shell, which colour many such crystals, are missing. If p, d or f levels of Te form a band edge, spin–orbit coupling mixes them, which can brighten a weak or forbidden transition, though not one that parity forbids, and can shrink the spread between polarisations.", "The onsets share the error of HSE06's gap. In our tests on 44 magnetic insulators of 3d metals, HSE06 missed the measured gap, mostly an edge of absorption, by 0.7 eV on average, and was usually too wide.", "The remaining notes are on the crystal's structure and ground state.", "In our tests on oxides, the gap in r²SCAN with a U missed measured ones by 0.5 eV on average, and was about as often too wide as too narrow.", "r²SCAN+U can choose the wrong magnetic order, or give one to a crystal that really has none."], "values": {"refractive_index_at_long_wavelengths": 2.05, "electronic_permittivity": 4.22, "refractive_index_at_589_nm": 2.12, "refractive_index_at_589_nm_by_polarisation": {"across c": 2.13, "along c": 2.09}, "birefringence_at_long_wavelengths": 0.027, "birefringence_at_589_nm": 0.035, "abbe_number": 23, "onset_of_direct_absorption_at_1_per_μm_eV": 3.87, "onset_above_band_gap_eV": 0.02, "onset_of_direct_absorption_at_10_per_μm_eV": 4.38, "direct_absorption_at_589_nm_per_μm": 0, "efficiency_of_an_ideal_solar_cell_0.5_μm_thick_by_direct_absorption_percent": 0.1}, "structure": {"cell": {"a": 5.783, "c": 14.256}, "sites": [["Ba", "2a", 0, 0, 0], ["Ba", "2b", "1/3", "2/3", 0.1522], ["Ba", "2b", "1/3", "2/3", 0.8367], ["Fe", "2a", 0, 0, 0.2383], ["Fe", "2b", "1/3", "2/3", 0.6057], ["Te", "2b", "1/3", "2/3", 0.4072], ["O", "6c", 0.1647, 0.8353, 0.668], ["O", "6c", 0.173, 0.827, 0.3327], ["O", "6c", 0.4844, 0.5156, 0.4927]], "relaxed_in": "r²SCAN+U (U = 2.5 eV on Fe)", "starting_structure": "a calculated one from the Materials Project"}, "ground_state": {"method": "r²SCAN+U", "program": "dft", "energy_above_hull_meV_per_atom": 0, "magnetic_order": "antiferromagnetic"}, "notes_on_the_results": {"notes": ["Every transition is moved up by 1.02 eV, which makes the least direct gap 3.85 eV, as in HSE06. That is also its band gap.", "The transition across r²SCAN+U's least direct gap, at A, is weak: its Kane energy 2|p|²/m is 0.20 eV, as a mean over polarisations (0.30 across c and 0.00 along c). That is summed over the 2 transitions within about 0.03 eV of the lowest. The first transition at that point whose mean Kane energy is 1 eV or more lies 1.16 eV higher.", "Some polarisation reaches 1 per μm at 3.86 eV, and at 4.08 eV all of them do, a spread of 0.22 eV. By axis, it is first reached at 3.86 eV across c and 4.08 eV along c.", "Up to 11 eV, the mean ε₂, smoothed by 0.1 eV, has peaks of 4.3 at 5.1 eV, 4.5 at 5.6 eV and 4.9 at 9.6 eV."]}, "run_times": {"this_property": ["HSE06 single point with band energies (30 atoms, 32 k-points, bands at 4 k-points, spin-polarised): 3.0 min on 16 vCPUs (AMD EPYC).", "r²SCAN+U single point with independent-particle optics, 2 runs (30 atoms, 147 k-points, spin-polarised): 93 s (1 k-point for the optics, 97 empty bands) and 49 min (139 empty bands, k·p interpolation between the k-points) on 16 vCPUs (AMD EPYC).", "Together these used 14 vCPU-hours."]}}